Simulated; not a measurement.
{"formula": "Zn2TiF8", "space_group": "C2/m", "property": "band gap under pressure", "method": {"name": "r²SCAN, from cells of slightly less and more volume with the shape and atoms relaxed, at 0 K", "program": "dft", "known_error": "In our tests of r²SCAN on nine mostly stiff crystals without moments, the gap's dE/d ln V was on average 1.0 eV from the measured one and its dE/dP 7 meV per GPa, though a soft crystal's error per GPa can be many times that."}, "notes": ["The remaining notes are on the crystal's structure and ground state.", "The gap of a halide in r²SCAN is typically 25 to 35% too narrow, by our tests."], "caution": "Some of these results are doubtful; see the notes after them.", "structure": {"cell": {"a": 9.083, "b": 6.737, "c": 4.235, "beta": 92.5}, "sites": [["Zn", "4i", 0.3784, 0, 0.7343], ["Ti", "2a", 0, 0, 0], ["F", "4i", 0.164, 0, 0.7459], ["F", "4i", 0.4006, 0, 0.2475], ["F", "8j", 0.0971, 0.1995, 0.2355]], "relaxed_in": "r²SCAN", "starting_structure": "a calculated one from the Alexandria database"}, "values": {"gap_slope_with_pressure_meV_per_GPa": -8.8, "gap_slope_with_log_volume_eV": 0.65, "least_direct_gap_slope_with_log_volume_eV": 0.33, "hydrostatic_bulk_modulus_GPa": 74.1}, "ground_state": {"method": "r²SCAN", "program": "dft", "energy_above_hull_meV_per_atom": 59, "band_gap_eV": 3.97, "magnetic_order": "none"}, "notes_on_the_results": {"notes": ["With 2% less and more volume (steps of 0.02 in ln V), and the shape and atoms relaxed, the pressure changes by +1.54 and −1.42 GPa, which is a bulk modulus of 74.1 GPa. Each 1% of volume changes a by 0.40%, b by 0.24% and c by 0.32%, and the angles too.", "The r²SCAN gap changes by −12 meV when squeezed and by +14 meV when stretched, so dE/d ln V is 0.65 eV and dE/dP is −8.8 meV per GPa.", "The least direct gap changes by −6 meV when squeezed and by +7 meV when stretched, so its dE/d ln V is 0.33 eV and its dE/dP is −4.5 meV per GPa.", "A slope of under 1 eV in the volume is within the method's error, so even its sign is unsure."]}, "run_times": {"this_property": ["r²SCAN relaxation in a fixed cell, 9 runs (11 atoms, 288 k-points): from 9 s (1 step) to 15 s (5 steps) on 16 vCPUs, summing to 1.8 min.", "r²SCAN single point with band energies, 3 runs (11 atoms, bands at 83 k-points): from 13 s (72 k-points) to 14 s (80 k-points) on 4 vCPUs (AMD EPYC), summing to 41 s.", "Together these used 31 vCPU-minutes."]}}